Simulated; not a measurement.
{"formula": "Cr5N6", "space_group": "P6_3/mcm", "property": "a calculation that gave no result", "of": {"calculation": "the Raman spectrum"}, "method": {"name": "the Raman spectrum, for the crystal as relaxed in r²SCAN", "program": "dft"}, "notes": ["The remaining notes are on the crystal's structure and ground state.", "r²SCAN can give a metal moments that are too large, or that the real one lacks, and can choose the wrong order."], "caution": "The crystal's structure or ground state is in some doubt; see the notes after the results.", "structure": {"cell": {"a": 4.691, "c": 10.062}, "sites": [["Cr", "4d", "1/3", "2/3", 0], ["Cr", "6g", 0.3268, 0, 0.25], ["N", "12k", 0.3452, 0, 0.6318]], "relaxed_in": "r²SCAN", "starting_structure": "a calculated one from the Open Quantum Materials Database"}, "ground_state": {"method": "r²SCAN", "program": "dft", "energy_above_hull_meV_per_atom": 211, "magnetic_order": "ferrimagnetic", "kind_of_order_is_decided_in_this_method": false}, "notes_on_the_results": {"notes": ["It was stopped before it finished.", "The remaining notes are on the crystal's structure and ground state.", "The ground state's bands, in r²SCAN, touch or overlap only slightly, and that functional can close a real gap."]}, "run_times": {"this_calculation": ["r²SCAN finite-difference Γ-point phonons with their ground state, unfinished (22 atoms, 540 k-points, spin-polarised): 5.0 h on 16 vCPUs (Intel Xeon)."]}}